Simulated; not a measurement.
{"formula": "YMnInSe3", "space_group": "Cmcm", "property": "altermagnetism and spin splitting", "method": {"name": "r²SCAN+rVV10", "program": "dft", "known_error": "Its classing of a given order agreed with a second analysis for all 137 antiferromagnets in our tests, so it is as sure as the calculated order and structure."}, "notes": ["In the calculated order, spins are opposed in all of the Mn–Mn pairs at 4.11 Å and in none at 5.64 Å. The real crystal's pattern can be another.", "The remaining notes are on the crystal's structure and ground state.", "Without a U, the gap in r²SCAN+rVV10 of a compound with moments on an open d shell can be several times too narrow.", "r²SCAN+rVV10 can choose the wrong magnetic order, or give one to a crystal that really has none."], "structure": {"cell": {"a": 4.108, "b": 14.077, "c": 10.986}, "sites": [["Y", "4a", 0, 0, 0], ["Mn", "4c", 0, 0.4548, 0.25], ["In", "4c", 0, 0.7464, 0.25], ["Se", "4c", 0, 0.063, 0.25], ["Se", "8f", 0, 0.3651, 0.0561]], "relaxed_in": "r²SCAN+rVV10", "starting_structure": "a calculated one from the Alexandria database"}, "values": {"is_altermagnet": false, "largest_spin_moment_within_a_sphere_μB": 4.1}, "ground_state": {"method": "r²SCAN+rVV10", "program": "dft", "energy_above_hull_meV_per_atom": 64, "magnetic_order": "antiferromagnetic"}, "notes_on_the_results": {"notes": ["It isn't an altermagnet, since a translation takes one spin's atoms to the other's, which makes the two spins' bands the same at every k-point. None of the orders that were searched is one."]}}